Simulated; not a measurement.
{"molecule": "Ag(allyl)", "what": "How (allyl)silver ionises, takes up an electron and breaks into ions, in the gas", "formula": "C3H5Ag", "ligands": {"allyl": "allyl"}, "about": "Each species is calculated as one molecule in vacuum, in its lowest form found. Molecules are chosen to fill series, and some have never been made.", "series": ["The ions of M(allyl), in the gas", "The ions of AgX, in the gas", "Ions by the loss of allyl from M(allyl), in the gas", "Ions by the loss of X from AgX, in the gas"], "method": {"program": "PySCF 2.15.1, with density fitting. Our own code converges most of its orbitals, by direct minimisation, moves the atoms, and does some of its sums in a faster order.", "structures": "Relaxed in ωB97X-D3(BJ) and def2-TZVP (def2-SVP on C and H past 12 atoms), with core potentials beyond Kr, and with diffuse s and p functions for an anion. Differences of its forces gave the harmonic vibrations. Hirshfeld's charges and spins rest on spherical, spin-restricted Hartree–Fock atoms in their ground configurations, with fractional fillings.", "search": "A neutral's shapes, conformers and spins were searched with the learned potential OrbMol-v2, and then with DFT. Each ion was relaxed in its likely spins, first in def2-SVP, from the neutral's structure, from forms that the potential proposed and, with up to 8 atoms, from stretched and bent ones. It's the lowest form that any start reached, even if its bonds changed. Other isomers weren't searched for, and may lie lower. For Ag(allyl)⁺, a low form with other bonds that the search had passed over was then tried in ωB97M-V. Whatever its spin, such a further form is given only if, with the shared terms, it's over 0.05 eV below the first in ωB97M-V, and below it in another functional too.", "energies": "Differences of single points on those structures, with all electrons and scalar relativity (X2C), in x2c-TZVPPall with diffuse s, p and d functions (on H, x2c-TZVPall with a diffuse s). Each electronic state is the lowest found in ωB97X-D3(BJ), and the other methods start from it. Open shells are unrestricted, and so is a singlet where that was found to lower it. The main method is ωB97M-V, whose VV10 term is added after convergence, and B2GP-PLYP is a double hybrid. Each species has the spin that is lowest in ωB97M-V, unless all three other functionals put another lower. PBE0, and r²SCAN more so, tend to spread a hole or an extra electron too widely, which makes such ions too stable. An anion counts only if it holds its electron, in ωB97M-V and at its own structure, since the energy of one that doesn't depends on the basis.", "CCSD(T)": "On BHandHLYP's determinant of the same state, in x2c-QZVPPall with diffuse s to f functions (on H, x2c-TZVPPall with diffuse s and p). The empty orbitals are cut to the natural ones with fillings over about 10⁻⁴, and MP2 adds the rest. The valence is correlated, with the outer core of groups 1 to 12 and the filled d shell of groups 13 and 14. It isn't extrapolated to a complete basis.", "shared_terms": "Every method's value includes the same spin–orbit shift, from two-component X2C with Boettger's screening, in a split-valence basis, with 30% exact and 70% non-collinear Slater exchange, whose spin part is scaled where a transition metal's spin would otherwise change. In tests that scaling itself lowered a state by up to 0.14 eV (2% of an ionisation energy), and which states had it isn't recorded. The shift can also miss much of a degenerate level's lowering, which matters most in small radicals of heavy metals. Adiabatic values and thresholds are for 0 K, with the same unscaled zero-point energies. Vertical ones have none. An affinity is positive where the anion lies below the neutral.", "neutrals_whose_search_was_refined_in_PBE0-D3(BJ)_in_dft": ["Ag(allyl)", "allyl"]}, "checks_against_measurements": ["On 24 measured vertical ionisation energies of transition metals' compounds (d⁰ and d¹⁰ halides and oxides, metallocenes and two carbonyls), ωB97M-V is off by a mean of 0.22 eV (2.3%), which passes the limit of 5% that was set beforehand, as do its trends. It had no case like this one, so this counts as unchecked.", "On 23 measured adiabatic ionisation energies of transition metals' compounds (small oxides, carbonyls, Cp compounds and three monofluorides), ωB97M-V is off by a mean of 0.22 eV (2.9%), which passes the limit of 5% that was set beforehand, as do its trends. It had no case like this one, so this counts as unchecked.", "On 36 measured adiabatic electron affinities of transition metals' compounds (mostly oxides and carbonyls, with only two halides), ωB97M-V is off by a mean of 0.20 eV (9.8%), which passes the limit of 12% that was set beforehand, as do its trends. It had no case like this one, so this counts as unchecked.", "On 14 measured vertical detachment energies (two thirds of them of metal halides' closed-shell anions), ωB97M-V is off by a mean of 0.13 eV (2.7%), but that is too few to judge. It gave no value for 1 more. Its mean signed error is -2.0%, and its largest is 0.22 eV. Its differences between related molecules are 17% off, and 5 of the 5 that are clearly not zero have the right sign. The other methods' mean errors are PBE0-D3(BJ) 11.1% on 14, r²SCAN-D4 15.0% on 14, B2GP-PLYP-D3(BJ) 5.4% on 14, CCSD(T) 1.2% on 14.", "On 16 measured thresholds of dissociative ionisation (of halomethanes, three hydrides and three carbonyls), ωB97M-V is off by a mean of 0.25 eV (2.1%), which passes the limit of 3% that was set beforehand, as do its trends. It had no case like this one, so this counts as unchecked.", "Vertical affinities and the other thresholds have no check of their own."], "check_of_the_search": "120 of these molecules, of up to 25 atoms, were drawn at random and calculated again from other starts, with twice the search. Of 63 main-group ones, 59 kept their ionisation energies and adiabatic affinity within 0.05 eV (about 0.5% of an ionisation energy), and in 1 a value changed by over 0.2 eV or only one search found the ion. Of 57 with a transition metal, 54 kept their ionisation energies and adiabatic affinity within 0.05 eV (about 0.5% of an ionisation energy), and in none a value changed by over 0.2 eV or only one search found the ion.", "check_in_a_second_code": "Psi4 1.11 repeated ωB97M-V's single points for 56 small molecules drawn at random, from its own first guess and with no search for the electronic state. Of 99 adiabatic ionisation energies and affinities, 88 agree within 0.02 eV (about 0.2% of an ionisation energy, or 1% of an affinity), and 9 differ by over 0.1 eV. In 8 of those Psi4's total energies are the higher, as they would be if it stopped in a higher state. The median difference is 0.3 meV. ", "doubts": ["Some of these results are doubtful; see the notes after them."], "ionisation": {"vertical_ionisation_energy": {"eV": {"ωB97M-V": 7.42, "PBE0-D3(BJ)": 7.45, "r²SCAN-D4": 7.47, "B2GP-PLYP-D3(BJ)": 7.59, "CCSD(T)": 7.71}, "agreement": "They agree on its sign, and span 0.29 eV (4% of ωB97M-V's).", "of_which_eV": {"spin–orbit": 0.0}}, "adiabatic_ionisation_energy": {"eV": {"ωB97M-V": 6.96, "PBE0-D3(BJ)": 7.06, "r²SCAN-D4": 7.09, "B2GP-PLYP-D3(BJ)": 7.15, "CCSD(T)": 7.23}, "agreement": "They agree on its sign, and span 0.27 eV (4% of ωB97M-V's).", "of_which_eV": {"zero-point": -0.03, "spin–orbit": 0.0}}, "the_ion's_relaxation_from_the_neutral's_structure_in_ωB97M-V_eV": -0.43, "the_orbital_that_is_emptied_in_ωB97M-V": {"percent_on": {"C 2p": 72, "Ag 5s": 20}, "rms_radius_Å": 2.1, "without_that_electron_it_is_a": "doublet"}}, "attachment": {"vertical_electron_affinity": {"eV": {"ωB97M-V": 0.61, "PBE0-D3(BJ)": 0.69, "r²SCAN-D4": 0.76, "B2GP-PLYP-D3(BJ)": 0.62, "CCSD(T)": 0.66}, "agreement": "They agree on its sign, and span 0.15 eV (25% of ωB97M-V's).", "of_which_eV": {"spin–orbit": 0.0}}, "adiabatic_electron_affinity": {"eV": {"ωB97M-V": 0.73, "PBE0-D3(BJ)": 0.81, "r²SCAN-D4": 0.88, "B2GP-PLYP-D3(BJ)": 0.73, "CCSD(T)": 0.77}, "agreement": "They agree on its sign, and span 0.15 eV (21% of ωB97M-V's).", "of_which_eV": {"zero-point": 0.05, "spin–orbit": 0.0}}, "anion's_vertical_detachment_energy": {"eV": {"ωB97M-V": 0.75, "PBE0-D3(BJ)": 0.81, "r²SCAN-D4": 0.89, "B2GP-PLYP-D3(BJ)": 0.75, "CCSD(T)": 0.79}, "agreement": "They agree on its sign, and span 0.14 eV (19% of ωB97M-V's).", "of_which_eV": {"spin–orbit": 0.0}}, "the_ion's_relaxation_from_the_neutral's_structure_in_ωB97M-V_eV": -0.08, "the_extra_electron's_orbital_in_the_relaxed_anion_in_ωB97M-V": {"percent_on": {"Ag 5s": 63, "C 2p": 17, "beyond the free atoms' filled and partly filled shells": 16}, "rms_radius_Å": 2.7, "without_that_electron_it_is_a": "singlet"}}, "breaking": {"a_threshold_is": "The least energy that an electron has to bring, for two parts at rest in their lowest forms. An ion can appear later than that, since no barrier or rate of breaking is calculated, and attachment happens only at the molecule's resonances, which aren't calculated either. A negative threshold means that the step gives out energy. To break a bond into neutrals or an ion pair, an electron usually has to excite the molecule first, which can take several eV more than the energy given. Only the breaks that are listed were calculated, and another, such as one within a ligand or the loss of H2 or HX, may need less.", "breaks": [{"parts": [{"species": "Ag", "name": "silver atom", "spins": {"Ag": "doublet", "Ag⁺": "singlet", "Ag⁻": "singlet"}, "in_ωB97M-V_eV": {"adiabatic ionisation energy": 7.26, "adiabatic electron affinity": 1.09}}, {"species": "allyl", "name": "allyl radical", "spins": {"allyl": "doublet", "allyl⁺": "singlet", "allyl⁻": "singlet"}, "in_ωB97M-V_eV": {"adiabatic ionisation energy": 8.01, "adiabatic electron affinity": 0.49}}], "thresholds": [{"bond dissociation energy at 0 K": "Ag(allyl) → Ag + allyl", "eV": {"ωB97M-V": 1.25, "PBE0-D3(BJ)": 1.14, "r²SCAN-D4": 1.15, "B2GP-PLYP-D3(BJ)": 1.3, "CCSD(T)": 1.33}, "agreement": "They agree on its sign, and span 0.19 eV (15% of ωB97M-V's).", "of_which_eV": {"zero-point": -0.08, "spin–orbit": 0.0}}, {"dissociative ionisation": "e⁻ + Ag(allyl) → Ag⁺ + allyl + 2 e⁻", "eV": {"ωB97M-V": 8.52, "PBE0-D3(BJ)": 8.77, "r²SCAN-D4": 8.95, "B2GP-PLYP-D3(BJ)": 8.85, "CCSD(T)": 8.88}, "agreement": "They agree on its sign, and span 0.43 eV (5% of ωB97M-V's).", "of_which_eV": {"zero-point": -0.08, "spin–orbit": 0.01}, "dissociation_energy_of_Ag(allyl)⁺_into_these_in_ωB97M-V_eV": 1.56}, {"dissociative ionisation": "e⁻ + Ag(allyl) → Ag + allyl⁺ + 2 e⁻", "eV": {"ωB97M-V": 9.26, "PBE0-D3(BJ)": 9.33, "r²SCAN-D4": 9.46, "B2GP-PLYP-D3(BJ)": 9.27, "CCSD(T)": 9.42}, "agreement": "They agree on its sign, and span 0.20 eV (2% of ωB97M-V's).", "of_which_eV": {"zero-point": -0.02, "spin–orbit": 0.0}, "dissociation_energy_of_Ag(allyl)⁺_into_these_in_ωB97M-V_eV": 2.31}, {"dissociative attachment": "e⁻ + Ag(allyl) → Ag⁻ + allyl", "eV": {"ωB97M-V": 0.17, "PBE0-D3(BJ)": 0.02, "r²SCAN-D4": -0.06, "B2GP-PLYP-D3(BJ)": 0.15, "CCSD(T)": 0.05}, "agreement": "They disagree on its sign, and span 0.23 eV (135% of ωB97M-V's).", "of_which_eV": {"zero-point": -0.08, "spin–orbit": 0.0}, "dissociation_energy_of_Ag(allyl)⁻_into_these_in_ωB97M-V_eV": 0.9}, {"dissociative attachment": "e⁻ + Ag(allyl) → Ag + allyl⁻", "eV": {"ωB97M-V": 0.77, "PBE0-D3(BJ)": 0.74, "r²SCAN-D4": 0.82, "B2GP-PLYP-D3(BJ)": 0.83, "CCSD(T)": 0.85}, "agreement": "They agree on its sign, and span 0.11 eV (14% of ωB97M-V's).", "of_which_eV": {"zero-point": -0.16, "spin–orbit": 0.0}, "dissociation_energy_of_Ag(allyl)⁻_into_these_in_ωB97M-V_eV": 1.5}, {"ion pair": "e⁻ + Ag(allyl) → Ag⁺ + allyl⁻ + e⁻", "eV": {"ωB97M-V": 8.03, "PBE0-D3(BJ)": 8.37, "r²SCAN-D4": 8.61, "B2GP-PLYP-D3(BJ)": 8.39, "CCSD(T)": 8.41}, "agreement": "They agree on its sign, and span 0.58 eV (7% of ωB97M-V's).", "of_which_eV": {"zero-point": -0.16, "spin–orbit": 0.01}}]}], "notes": ["In ωB97M-V the lowest dissociative ionisation here is e⁻ + Ag(allyl) → Ag⁺ + allyl + 2 e⁻, at 8.52 eV. It's the lowest in the other methods too.", "In ωB97M-V the lowest dissociative attachment here is e⁻ + Ag(allyl) → Ag⁻ + allyl, at 0.17 eV. It's the lowest in the other methods too."]}, "structures": [{"species": "Ag(allyl)", "spin": "singlet", "in_ωB97X-D3(BJ)": {"parts": [{"part": "Ag", "count": 1, "Hirshfeld_charge_e": 0.28}, {"part": "allyl", "count": 1, "distances_Å": {"Ag–C": [2.113, 2.957, 3.874]}, "Hirshfeld_charge_e": -0.28}], "zero_point_energy_eV": 1.892, "atoms_Å": "Ag 0.000 0.000 0.000; C -0.161 0.879 -1.915; C 1.007 0.497 -2.736; C 1.017 -0.408 -3.716; H -1.106 0.535 -2.338; H -0.206 1.952 -1.724; H 1.939 1.011 -2.504; H 0.118 -0.954 -3.990; H 1.921 -0.630 -4.271"}}, {"species": "Ag(allyl)⁺", "spin": "doublet", "⟨S²⟩_in_ωB97M-V": 0.77, "starts_relaxed": {"by the learned potential": 18, "by DFT": 3}, "in_ωB97X-D3(BJ)": {"parts": [{"part": "Ag", "count": 1, "Hirshfeld_charge_e": 0.7, "Hirshfeld_spin": 0.12}, {"part": "allyl", "count": 1, "distances_Å": {"Ag–C": [2.301, 2.454, 3.048]}, "Hirshfeld_charge_e": 0.3, "Hirshfeld_spin": 0.88}], "zero_point_energy_eV": 1.865, "atoms_Å": "Ag 0.000 0.000 0.000; C -0.663 1.561 -1.555; C 0.521 1.081 -2.141; C 0.576 -0.020 -2.993; H -1.625 1.159 -1.864; H -0.665 2.504 -1.020; H 1.444 1.625 -1.946; H -0.327 -0.558 -3.268; H 1.513 -0.340 -3.431"}}, {"species": "Ag(allyl)⁻", "spin": "doublet", "⟨S²⟩_in_ωB97M-V": 0.76, "starts_relaxed": {"by the learned potential": 14, "by DFT": 2}, "in_ωB97X-D3(BJ)": {"parts": [{"part": "Ag", "count": 1, "Hirshfeld_charge_e": -0.41, "Hirshfeld_spin": 0.84}, {"part": "allyl", "count": 1, "distances_Å": {"Ag–C": [2.225, 3.027, 3.942]}, "Hirshfeld_charge_e": -0.59, "Hirshfeld_spin": 0.16}], "zero_point_energy_eV": 1.843, "atoms_Å": "Ag 0.000 0.000 0.000; C -0.198 0.970 -1.992; C 0.933 0.584 -2.820; C 0.988 -0.340 -3.801; H -1.166 0.660 -2.393; H -0.201 2.033 -1.738; H 1.871 1.093 -2.585; H 0.108 -0.907 -4.094; H 1.922 -0.578 -4.301"}}], "notes_on_the_results": {"doubts": ["ωB97M-V is 0.37 eV from CCSD(T) for e⁻ + Ag(allyl) → Ag⁺ + allyl⁻ + e⁻ (and over 0.35 eV for 1 more threshold), so the main value is unsure."]}, "run_times": ["ωB97X-D3(BJ) relaxations of a neutral species, with its vibrations, and its single points in four functionals and with spin–orbit coupling, and its ions at that structure, its Hartree–Fock orbitals and its dipole in small fields, in PySCF, 3 runs (1 to 9 atoms): 47 to 612 s each on 4 vCPUs (AMD EPYC).", "CCSD(T) in a quadruple-zeta basis, in PySCF, 6 runs (9 atoms): 198 to 1,144 s each on 16 vCPUs (AMD EPYC, Intel Xeon).", "search over the ions' shapes, conformers and spins, with the learned potential OrbMol-v2, 2 runs (8 to 9 atoms): 32 to 38 s each on 4 vCPUs (AMD EPYC).", "ωB97X-D3(BJ) relaxations of a cation, with its vibrations, and its single points in four functionals and with spin–orbit coupling, in PySCF, 4 runs (1 to 9 atoms): 18 to 706 s each on 4 vCPUs (AMD EPYC).", "ωB97X-D3(BJ) relaxations of an anion, with its vibrations, and its single points in four functionals and with spin–orbit coupling, in PySCF, 3 runs (1 to 9 atoms): 31 to 759 s each on 4 vCPUs (AMD EPYC).", "CCSD(T) in a quadruple-zeta basis, in PySCF, 6 runs (1 to 8 atoms): 10 to 119 s each on 4 vCPUs (AMD EPYC)."]}